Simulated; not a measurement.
{"formula": "TaFe2Ir", "space_group": "P4/mmm", "property": "Mössbauer parameters", "of": {"nucleus": "193Ir"}, "method": {"name": "r²SCAN", "program": "dft", "known_error": "These runs use the DFT code's usual PAW data, as the ground state did."}, "notes": ["The hyperfine field rests on the calculated magnetic order, leaves out its orbital and dipolar parts, which can be as large, and isn't given as a value. It has hardly been tested at this nucleus, and may be several times off.", "Spin–orbit coupling is left out, which can move the gradients at and beside Ta and Ir. In our tests it moved some heavy elements' by next to nothing, and Bi's in Bi₂Se₃ by over half.", "The gradients are those of the magnetic state, whose order, uneven filling of the orbitals or slight distortion can give a site a gradient or an asymmetry that the structure's symmetry forbids.", "The remaining notes are on the crystal's structure and ground state.", "r²SCAN puts the magnetic metals Cr, Fe and Co too low in energy beside many of their compounds, so one that has been made can seem unstable, most of all where that element is among its competing phases.", "r²SCAN can give a metal moments that are too large, or that the real one lacks, and can choose the wrong order."], "values": {"sites": {"Ir": {"isomer_shift_mm_per_s": 1.36, "quadrupole_splitting_mm_per_s": 0.84, "Vzz_1e21_V_per_m2": 5.44, "asymmetry": 0, "Vzz_axis": "along c", "contact_hyperfine_field_T": null}}}, "structure": {"cell": {"a": 3.861, "c": 3.66}, "sites": [["Ta", "1a", 0, 0, 0], ["Fe", "2e", 0, 0.5, 0.5], ["Ir", "1c", 0.5, 0.5, 0]], "relaxed_in": "r²SCAN", "starting_structure": "a calculated one from the Alexandria database"}, "ground_state": {"method": "r²SCAN", "program": "dft", "energy_above_hull_meV_per_atom": 101, "magnetic_order": "antiferromagnetic"}, "notes_on_the_results": {"notes": ["The parameters are for atoms at rest. Velocities are for the γ ray of 73 keV. The splitting has the sign of eQVzz, for the ground level's tabulated quadrupole moment Q of +751 mb (Stone, IAEA, INDC(NDS)-0833, 2021).", "At Ir the calculation gives a contact hyperfine field of zero.", "By Löwdin's projections in the DFT code, Ir's d orbitals hold 7.98 electrons, and dxy + dx²−y² − (dxz + dyz)/2 − dz² is −0.05, with z along the axis of Vzz. These counts move charge from anions to cations, so they compare only between sites with like neighbours, and to about 0.03 electron. A positive imbalance makes Vzz more positive, but uneven p orbitals, which aren't counted, often outweigh it.", "The isomer shift is against Ir metal, from the density at the nucleus by a straight line that is fitted to the measured shifts of 7 sites. So few sites make the known error itself unsure, and five of them are complex ions, which we calculated in salts of our own choice."]}, "run_times": {"this_property": ["r²SCAN single point with electric field gradients (4 atoms, 18,522 k-points, spin-polarised): 3.0 min on 16 vCPUs (Intel Xeon).", "r²SCAN single point with electric field gradients on a coarser k-mesh as a check (4 atoms, 7,128 k-points, spin-polarised): 2.1 min on 4 vCPUs (Intel Xeon).", "r²SCAN single point (4 atoms, 3,744 k-points, spin-polarised): 37 s on 16 vCPUs (AMD EPYC).", "Together these used 66 vCPU-minutes."]}}